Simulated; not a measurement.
{"subject": "A step of wet etching: the Si–O bond of Si(OH)₃–OSiH₃, attacked in water by HO₂⁻, keeping its O–O bond, with 3 further water molecules", "context": "The cluster is a free molecule that stands for one site of SiO₂, with no lattice to hold it. The etchant is met in the SC-1 clean. Clusters and etchants are crossed systematically, so this needn't be a workable etch, and one step's rate isn't a film's etch rate.", "cluster_smiles": "O[Si:1](O)(O)[O:2][SiH3]", "etchant_smiles": "[O-:3]O", "numbered_atoms": "1 is the centre, 2 leaves it, and 3 or an atom like it attacks. Protons on N, O, S and halogens are free to move, so the names are of the starting forms.", "total_charge": -1, "method": {"search": "A learned potential (OrbMol-v2), with a correction for the solvent that we fitted to DFT, searched at random for the complexes, intermediates and saddles, with protons passing directly or by way of the other molecules. It kept only paths on which the named etchant breaks the named bond, though a water may bind the centre too, and which leave the cluster's other bonds whole. So an attack by another of the molecules, on another bond or on a capping group may be faster. Most of that search ran on a quicker network that we taught to copy the potential, which then refined the lowest. All structures are closed shells, so no path by way of radicals, or of the solid's own electrons and holes, was searched.", "structures_and_vibrations": "B3LYP-D4 in PySCF, in a C-PCM continuum of water with SMD's radii (but at least 2 Å for metals), then converged the lowest candidates, followed each saddle downhill to both its ends by relaxations in short steps, and gave the vibrations, by differences of its forces. Its basis is def2-SVP on H to F, and def2-TZVP on heavier atoms without the main groups' f functions, with diffuse functions on N, chalcogens and halogens. Every structure, vibration and energy here is from DFT or beyond. ", "energies": "Final energies are single points by PySCF, in the def2-TZVPD basis with density fitting, in SMD's continuum of water at 25 °C, with SMD18's radii for Br and I and at least 2 Å for each metal. Elements past Kr have def2's scalar-relativistic core potentials, and there is no other relativity, no spin–orbit coupling and no counterpoise correction. The second continuum is C-PCM, with 1.2 times the van der Waals radii (1.32 Å for H, and at least 2.4 Å for metals) and no surface tensions. The values in a vacuum are on the same structures. There most ions with two or more negative charges don't bind their last electrons, which only the basis holds in. CCSD(T) is a composite estimate of its basis limit in a vacuum, with ωB97M-V's solvation energy added: Hartree–Fock in quadruple zeta, MP2's correlation extrapolated from triple and quadruple zeta (both by PySCF), and Psi4's DLPNO-CCSD(T) less its local MP2 in triple zeta, with its normal cut-offs, but for a tight one on pairs and looser ones on triples. The bases are jun-cc-pV(n+d)Z for H, B to F and Al to Cl, cc-pwCVnZ for the d block, and aug-cc-pwCVnZ less its highest diffuse shell for the heavier p block, with core potentials from Cu on. The d block's outer cores and the heavier p block's d shells are correlated, and other cores are frozen. On 14 small reactions of ours, the local approximation was 0.014 eV (0.6% of their mean size) from canonical CCSD(T) on average, and at most 0.04 eV (3%), and bound every complex a little too weakly.", "charges_and_bond_orders": "Charges, Wiberg's bond orders (both in intrinsic atomic orbitals) and frontier levels are ωB97M-V's in SMD. Atoms are numbered by their lines in that point's own structure, and angles are in degrees.", "free_energies": "A free energy adds to each method's energy the zero-point and thermal terms of a rigid rotor and harmonic oscillator, with Grimme's free-rotor entropy for soft modes, at 1 mol/L. Each state is the lowest arrangement that was found for it, with no symmetry number or entropy of conformers, so values are for one bond. Changes of conformer and of hydrogen bonds, the moves of protons away from an intermediate's centre or within the reactants' and products' complexes, and a metal's uptake of water are all taken to be fast.", "barriers_and_rates": "The barrier is the largest rise in free energy along the path, from the separate reactants, their complex, or any intermediate that is reached before that rise's top. B3LYP-D4, with estimated thermal terms, judges which minima off the path are so reached. But where such a minimum seemed deep enough to raise the barrier, and its way in lay within about 30 kJ/mol of that top, ωB97M-V at 25 °C settles it for all methods. Every method's barrier is along the path that is lowest by ωB97M-V, which needn't be its own lowest. Rates are Eyring's, with no tunnelling or recrossing. The continuum is that of pure water at 25 °C at every temperature, which is a rough stand-in for a hot or concentrated bath, and its own entropy is counted in the energy. Bringing molecules together costs a gas's entropy here, so a barrier from the separate reactants probably grows too fast with temperature, by roughly 15 kJ/mol in 100 K, and these rates give no reliable activation energy."}, "known_errors": "These calculations missed their check against measurements, in every method. On 31 measured rates of molecules in water, ωB97M-V's barriers are 13 kJ/mol (17%) off on average, which is over a hundredfold in rate. It orders 49 of 53 clearly different pairs of molecules' rates rightly, but its differences are about as far off as the measured ones are large. Against 19 etch rates of Si, Ge and their compounds, each taken as one site's barrier, it's 27 kJ/mol (30%) off, and orders only 16 of 21 clear pairs rightly, so it doesn't predict selectivities. Its 22 activation energies are 30 kJ/mol (51%) too low on average. No molecule tested an oxidation, fluoride's attack on Si, or any bond of Si or Ge but Si–O, and nothing tested HfO₂, ZrO₂, a low-k film or any III–V compound but AlN. For Si–O bonds, ωB97M-V's barriers are 13 kJ/mol (19%) too high on average for four methylsiloxanes with H₃O⁺ and OH⁻, but 30 (30%) too low against six etch rates of silica. In our own tests, three new searches in place of the one, with an earlier and less thorough way of following them up, moved 102 barriers by 4 kJ/mol (6%) on average, 13 of them by over 10, and by at most 26. Converging and vibrating the structures again in a triple-zeta basis on every atom moved 21 smaller cases' barriers by 1.2 kJ/mol (1.4%) on average, and by at most 4. The forces leave out the grid's response. Adding it, on a finer grid, moved 34 structures' free energies by 0.3 kJ/mol on average (0.4% of a typical barrier), and by at most 3.", "separate_reactants": {"about": "The zero of every level is the cluster alone at 1 mol/L, and the etchant together with its waters at 1 mol/L, each in the continuum. The etchant's waters are arranged as in a further search, for forms with fewer hydrogen bonds, whose softer vibrations lower the free energy. ", "cluster": {"centre": "Si2", "centre's_charge": 1.97, "centre's_neighbours": [{"atoms": "Si2–O5", "group": "O(Si), which leaves", "length_ang": 1.618, "bond_order": 0.72, "charge": -1.03, "hydrogen_bonds_accepted": 0}, {"atoms": "Si2–O1", "group": "OH", "length_ang": 1.633, "bond_order": 0.75, "charge": -0.91, "hydrogen_bonds_accepted": 0, "angle_from_the_leaving_atom": 112}, {"atoms": "Si2–O3", "group": "OH", "length_ang": 1.638, "bond_order": 0.75, "charge": -0.92, "hydrogen_bonds_accepted": 0, "angle_from_the_leaving_atom": 105}, {"atoms": "Si2–O4", "group": "OH", "length_ang": 1.633, "bond_order": 0.75, "charge": -0.91, "hydrogen_bonds_accepted": 0, "angle_from_the_leaving_atom": 112}], "highest_filled_eV": -11.136, "lowest_empty_eV": 0.59}, "etchant_with_its_waters": {"molecules": "HO₂⁻ + 3 H₂O", "highest_filled_eV": -8.871, "imaginary_modes_counted_as_real_per_cm": ["54i"]}}, "mechanism": "associative: the centre takes a new group, and the bond breaks afterwards", "lowest_path_found": [{"point": "the reactants' complex", "molecules": "Si₂H₅O₄⁻ + H₂O₂ + 3 H₂O", "free_energy_at_25_C_kJ_per_mol": {"ωB97M-V": -4.9, "PBE0-D3(BJ)": -10.0, "r²SCAN-D4": -11.8, "LC-ωPBE-D3(BJ)": -2.7, "CCSD(T)": -2.2, "ωB97M-V in C-PCM": -9.5}, "energy_without_thermal_terms_by_ωB97M-V_kJ_per_mol": -82.9, "centre": "Si2", "centre's_charge": 1.89, "centre's_neighbours": [{"atoms": "Si2–O5", "group": "O(Si), which leaves", "length_ang": 1.645, "bond_order": 0.68, "charge": -1.03, "hydrogen_bonds_accepted": 0}, {"atoms": "Si2–O1", "group": "OH", "length_ang": 1.654, "bond_order": 0.72, "charge": -0.95, "hydrogen_bonds_accepted": 0, "angle_from_the_leaving_atom": 108}, {"atoms": "Si2–O3", "group": "OH", "length_ang": 1.654, "bond_order": 0.72, "charge": -0.92, "hydrogen_bonds_accepted": 0, "angle_from_the_leaving_atom": 102}, {"atoms": "Si2–O4", "group": "O", "length_ang": 1.594, "bond_order": 0.91, "charge": -1.04, "hydrogen_bonds_accepted": 3, "angle_from_the_leaving_atom": 113}], "imaginary_modes_counted_as_real_per_cm": ["51i"]}, {"point": "saddle 1", "what": "Between the two ends of its descents, Si2–O7 forms.", "unstable_mode_per_cm": "120i", "that_mode_mostly_changes": ["Si2–O7"], "free_energy_at_25_C_kJ_per_mol": {"ωB97M-V": 31.4, "PBE0-D3(BJ)": 35.6, "r²SCAN-D4": 26.0, "LC-ωPBE-D3(BJ)": 40.3, "CCSD(T)": 35.9, "ωB97M-V in C-PCM": 26.1}, "energy_without_thermal_terms_by_ωB97M-V_kJ_per_mol": -52.5, "centre": "Si2", "centre's_charge": 1.87, "centre's_neighbours": [{"atoms": "Si2–O5", "group": "O(Si), which leaves", "length_ang": 1.681, "bond_order": 0.62, "charge": -1.04, "hydrogen_bonds_accepted": 0}, {"atoms": "Si2–O1", "group": "OH", "length_ang": 1.653, "bond_order": 0.73, "charge": -0.94, "hydrogen_bonds_accepted": 0, "angle_from_the_leaving_atom": 98}, {"atoms": "Si2–O3", "group": "OH", "length_ang": 1.656, "bond_order": 0.73, "charge": -0.93, "hydrogen_bonds_accepted": 0, "angle_from_the_leaving_atom": 97}, {"atoms": "Si2–O4", "group": "OH", "length_ang": 1.662, "bond_order": 0.71, "charge": -0.92, "hydrogen_bonds_accepted": 0, "angle_from_the_leaving_atom": 96}, {"atoms": "Si2–O7", "group": "O(O)", "length_ang": 2.254, "bond_order": 0.25, "charge": -0.53, "hydrogen_bonds_accepted": 2, "angle_from_the_leaving_atom": 178}]}, {"point": "intermediate 1", "what": "an adduct", "molecules": "Si₂H₇O₆⁻ + 3 H₂O", "free_energy_at_25_C_kJ_per_mol": {"ωB97M-V": 17.1, "PBE0-D3(BJ)": 21.2, "r²SCAN-D4": 13.0, "LC-ωPBE-D3(BJ)": 25.4, "CCSD(T)": 19.3, "ωB97M-V in C-PCM": 8.2}, "energy_without_thermal_terms_by_ωB97M-V_kJ_per_mol": -73.2, "centre": "Si2", "centre's_charge": 1.85, "centre's_neighbours": [{"atoms": "Si2–O5", "group": "O(Si), which leaves", "length_ang": 1.732, "bond_order": 0.57, "charge": -1.04, "hydrogen_bonds_accepted": 0}, {"atoms": "Si2–O1", "group": "OH", "length_ang": 1.686, "bond_order": 0.68, "charge": -0.91, "hydrogen_bonds_accepted": 0, "angle_from_the_leaving_atom": 91}, {"atoms": "Si2–O3", "group": "OH", "length_ang": 1.696, "bond_order": 0.65, "charge": -0.89, "hydrogen_bonds_accepted": 1, "angle_from_the_leaving_atom": 93}, {"atoms": "Si2–O4", "group": "OH", "length_ang": 1.678, "bond_order": 0.7, "charge": -0.93, "hydrogen_bonds_accepted": 0, "angle_from_the_leaving_atom": 92}, {"atoms": "Si2–O8", "group": "O(O)", "length_ang": 1.861, "bond_order": 0.47, "charge": -0.55, "hydrogen_bonds_accepted": 1, "angle_from_the_leaving_atom": 176}]}, {"point": "saddle 2", "what": "Between the two ends of its descents, Si2–O5 breaks.", "unstable_mode_per_cm": "188i", "that_mode_mostly_changes": ["Si2–O5"], "free_energy_at_25_C_kJ_per_mol": {"ωB97M-V": 61.2, "PBE0-D3(BJ)": 59.5, "r²SCAN-D4": 52.2, "LC-ωPBE-D3(BJ)": 69.0, "CCSD(T)": 66.0, "ωB97M-V in C-PCM": 50.6}, "energy_without_thermal_terms_by_ωB97M-V_kJ_per_mol": -24.0, "centre": "Si2", "centre's_charge": 1.88, "centre's_neighbours": [{"atoms": "Si2–O5", "group": "O(Si), which leaves", "length_ang": 2.297, "bond_order": 0.22, "charge": -1.05, "hydrogen_bonds_accepted": 1}, {"atoms": "Si2–O1", "group": "OH", "length_ang": 1.654, "bond_order": 0.7, "charge": -0.95, "hydrogen_bonds_accepted": 0, "angle_from_the_leaving_atom": 177}, {"atoms": "Si2–O3", "group": "OH", "length_ang": 1.661, "bond_order": 0.7, "charge": -0.89, "hydrogen_bonds_accepted": 1, "angle_from_the_leaving_atom": 81}, {"atoms": "Si2–O4", "group": "OH", "length_ang": 1.648, "bond_order": 0.74, "charge": -0.91, "hydrogen_bonds_accepted": 0, "angle_from_the_leaving_atom": 82}, {"atoms": "Si2–O7", "group": "O(O)", "length_ang": 1.696, "bond_order": 0.67, "charge": -0.57, "hydrogen_bonds_accepted": 0, "angle_from_the_leaving_atom": 83}]}, {"point": "the products' complex", "molecules": "SiH₄O₅ + SiH₃O⁻ + 3 H₂O", "free_energy_at_25_C_kJ_per_mol": {"ωB97M-V": 19.2, "PBE0-D3(BJ)": 12.8, "r²SCAN-D4": 4.4, "LC-ωPBE-D3(BJ)": 26.0, "CCSD(T)": 23.6, "ωB97M-V in C-PCM": 9.4}, "energy_without_thermal_terms_by_ωB97M-V_kJ_per_mol": -61.6, "centre": "Si2", "centre's_charge": 1.94, "centre's_neighbours": [{"atoms": "Si2–O5", "group": "O(Si), which leaves", "length_ang": 3.491, "bond_order": 0, "charge": -1.03, "hydrogen_bonds_accepted": 3}, {"atoms": "Si2–O1", "group": "OH", "length_ang": 1.626, "bond_order": 0.77, "charge": -0.94, "hydrogen_bonds_accepted": 0}, {"atoms": "Si2–O3", "group": "OH", "length_ang": 1.632, "bond_order": 0.76, "charge": -0.91, "hydrogen_bonds_accepted": 0}, {"atoms": "Si2–O4", "group": "OH", "length_ang": 1.613, "bond_order": 0.82, "charge": -0.96, "hydrogen_bonds_accepted": 0}, {"atoms": "Si2–O7", "group": "O(O)", "length_ang": 1.691, "bond_order": 0.62, "charge": -0.56, "hydrogen_bonds_accepted": 1}]}], "barrier": {"at_25_C_kJ_per_mol": {"ωB97M-V": 66.1, "PBE0-D3(BJ)": 69.5, "r²SCAN-D4": 64.0, "LC-ωPBE-D3(BJ)": 71.7, "CCSD(T)": 68.2, "ωB97M-V in C-PCM": 60.1}, "range_over_the_methods_kJ_per_mol": 11.6, "that_range_as_percent_of_ωB97M-V's_barrier": 18, "by_ωB97M-V_it_runs": "from the reactants' complex to saddle 2", "its_parts_by_ωB97M-V_kJ_per_mol": {"energy_in_a_vacuum": 44.4, "the_continuum": 14.4, "zero_point_energy": 0.7, "thermal_enthalpy": -4.4, "minus_T_times_entropy": 10.9}, "the_same_rise_by_the_structures'_B3LYP-D4_kJ_per_mol": 79.3}, "rates": [{"celsius": 25, "barrier_by_ωB97M-V_kJ_per_mol": 66.1, "log10_of_the_rate_per_second_with_1_mol_per_L_of_etchant": {"ωB97M-V": 1.2, "PBE0-D3(BJ)": 0.6, "r²SCAN-D4": 1.6, "LC-ωPBE-D3(BJ)": 0.2, "CCSD(T)": 0.8, "ωB97M-V in C-PCM": 2.3}, "log10_of_the_dilute_rate_constant_from_the_separate_reactants_by_ωB97M-V_L_per_mol_s": 2.1}, {"celsius": 80, "barrier_by_ωB97M-V_kJ_per_mol": 74.3, "log10_of_the_rate_per_second_with_1_mol_per_L_of_etchant": {"ωB97M-V": 1.9, "PBE0-D3(BJ)": 2.1, "r²SCAN-D4": 3.2, "LC-ωPBE-D3(BJ)": 0.7, "CCSD(T)": 1.2, "ωB97M-V in C-PCM": 3.4}}], "net_reaction": {"about": "That bond's reaction with the neutral reagent, between separate molecules in the continuum with no explicit water, each at 1 mol/L but for water, which is pure. Against eight measured equilibria, ωB97M-V's net reactions are 28 kJ/mol (109%) too favourable for the four in which HF replaces a borate's OH, and 6 (47%) off on average for the rest.", "smiles": "OO + O[Si](O)(O)O[SiH3] >> OO[Si](O)(O)O + O[SiH3]", "free_energy_at_25_C_kJ_per_mol": {"ωB97M-V": 28.5, "PBE0-D3(BJ)": 30.2, "r²SCAN-D4": 25.7, "LC-ωPBE-D3(BJ)": 32.7, "CCSD(T)": 29.8, "ωB97M-V in C-PCM": 28.2}, "energy_without_thermal_terms_by_ωB97M-V_kJ_per_mol": 32.0}, "starts_in_the_search": 9220, "series": ["Si–OSiH₃, with OH or F on the centre, in which what changes is the number of F groups on the centre", "Si–OSiH₃, with OH or OSiH₃ on the centre, in which what changes is the number of OSiH₃ groups on the centre", "Si(OH)₂–OSiH₃, with OH or O⁻ on the centre, in which what changes is the number of O⁻ groups on the centre", "Si(OH)₃ bound to another Si through O, in which what changes is the group that leaves", "Si–OSiH₃, with OH or CH₃ on the centre, in which what changes is the number of CH₃ groups on the centre", "Si–OSiH₃, with OH or H on the centre, in which what changes is the number of H groups on the centre", "Si–OSiH₃, with OH or NH₂ on the centre, in which what changes is the number of NH₂ groups on the centre", "Si(OH)₃ bound to SiH₃ through a bridge, in which what changes is the bridge", "Si(OH)₃–OSiH₃ with each etchant"], "structures_ang": {"the separate cluster": ["O -1.291 1.929 0.038", "Si -0.788 0.436 0.470", "O 0.247 0.451 1.739", "O -2.203 -0.311 0.795", "O 0.019 -0.307 -0.720", "Si 1.414 -0.958 -1.309", "H -0.630 2.605 -0.171", "H -0.037 0.858 2.571", "H -2.192 -1.245 1.052", "H 2.207 0.100 -1.977", "H 2.203 -1.549 -0.201", "H 1.050 -2.008 -2.287"], "the reactants' complex": ["O -0.219 0.676 -2.238", "Si 0.349 -0.619 -1.379", "O 0.720 -1.811 -2.463", "O -0.681 -1.050 -0.241", "O 1.834 -0.239 -0.782", "Si 2.754 0.925 -0.086", "O -2.754 0.502 -0.050", "O -2.148 1.724 -0.531", "O -1.296 -3.615 0.127", "O -0.661 2.339 1.610", "O -0.116 -0.250 2.216", "H -0.913 1.183 -1.757", "H -0.025 -2.238 -2.911", "H -1.984 -0.162 -0.126", "H 2.023 2.216 -0.039", "H 3.106 0.516 1.295", "H 3.999 1.096 -0.873", "H -1.613 2.031 0.260", "H -1.601 -3.671 1.045", "H -1.064 -2.651 -0.004", "H 0.153 2.773 1.312", "H -0.380 1.427 1.888", "H -0.279 -0.612 1.293", "H 0.796 -0.491 2.434"], "saddle 1": ["O 0.864 1.096 1.144", "Si 0.832 -0.490 0.679", "O -0.193 -1.536 1.451", "O 1.304 -0.877 -0.867", "O 2.248 -0.996 1.429", "Si 3.193 -0.529 2.674", "O -1.053 0.147 -0.381", "O -1.170 1.597 -0.454", "O -3.006 -0.859 1.028", "O -1.724 -0.611 -2.845", "O -0.423 1.816 -3.092", "H 0.161 1.621 0.700", "H -1.154 -1.399 1.350", "H 0.633 -0.646 -1.525", "H 4.164 -1.615 2.957", "H 3.953 0.707 2.349", "H 2.395 -0.273 3.903", "H -0.840 1.792 -1.369", "H -3.240 -0.246 1.740", "H -2.365 -0.351 0.443", "H -1.561 -0.395 -1.881", "H -2.683 -0.548 -2.967", "H -0.856 0.940 -3.227", "H 0.522 1.656 -3.239"], "intermediate 1": ["O -1.346 0.877 -1.462", "Si 0.033 1.208 -0.550", "O 1.191 -0.018 -0.364", "O 0.273 2.609 0.340", "O 0.827 1.891 -1.929", "Si 0.506 2.009 -3.518", "O -0.441 0.759 2.180", "O -0.932 0.453 0.850", "O -1.681 -2.113 0.749", "O 1.621 -0.993 2.131", "O 0.258 -3.423 2.136", "H -2.089 0.509 -0.963", "H 1.924 0.075 -0.989", "H 0.307 0.109 2.298", "H 0.285 0.683 -4.159", "H -0.684 2.856 -3.803", "H 1.677 2.642 -4.182", "H -1.415 -1.152 0.801", "H 0.038 2.469 1.273", "H -2.575 -2.150 1.119", "H 1.596 -0.751 1.174", "H 1.211 -1.888 2.176", "H -0.515 -3.009 1.672", "H -0.069 -3.650 3.020"], "saddle 2": ["O 0.708 0.860 2.387", "Si 1.026 0.167 0.919", "O 0.479 1.331 -0.133", "O 2.647 -0.036 1.136", "O 1.486 -0.889 -1.069", "Si 2.375 -0.988 -2.410", "O -0.007 -1.161 1.132", "O -0.357 -2.025 0.022", "O -2.321 1.632 0.134", "O -2.829 -0.991 -0.574", "O -1.946 1.466 2.832", "H -0.231 1.093 2.579", "H 0.607 1.059 -1.056", "H 3.069 -0.497 0.397", "H 3.840 -0.938 -2.114", "H 2.124 -2.258 -3.154", "H 2.099 0.132 -3.362", "H 0.376 -1.737 -0.650", "H -1.353 1.657 -0.027", "H -2.574 0.719 -0.146", "H -3.004 -1.109 -1.520", "H -1.941 -1.401 -0.425", "H -2.193 1.571 1.876", "H -2.080 2.342 3.225"], "the products' complex": ["O -0.554 -2.013 1.625", "Si -1.614 -1.266 0.644", "O -3.046 -2.020 0.852", "O -1.224 -1.221 -0.921", "O 1.005 -0.065 -1.328", "Si 1.954 -0.285 -2.617", "O -1.653 0.295 1.292", "O -2.391 1.209 0.438", "O -0.295 2.167 -0.853", "O 0.603 1.517 2.412", "O 1.760 -0.728 1.152", "H 0.373 -1.644 1.543", "H -3.720 -1.956 0.159", "H -0.324 -0.772 -1.152", "H 3.335 -0.713 -2.235", "H 1.425 -1.335 -3.541", "H 2.106 0.960 -3.431", "H -1.634 1.630 -0.081", "H 0.236 2.684 -0.228", "H 0.256 1.345 -1.048", "H -0.247 1.150 2.083", "H 0.545 1.455 3.377", "H 1.566 -0.478 0.203", "H 1.538 0.084 1.658"]}, "run_times": ["search by a learned potential (OrbMol-v2) plus a model of solvation (24 atoms): 692 s on 32 vCPUs (AMD EPYC).", "convergence of saddles, with the descents to their ends, by B3LYP-D4 in C-PCM water, in PySCF, 2 runs (24 atoms): 571 to 600 s each on 8 vCPUs (AMD EPYC).", "relaxation of the lowest candidates by B3LYP-D4 in C-PCM water, in PySCF, 3 runs (24 atoms): 242 to 513 s each on 8 vCPUs (AMD EPYC, Intel Xeon).", "vibrations by B3LYP-D4 in C-PCM water, in PySCF, 5 runs (24 atoms): 497 to 718 s each on 16 vCPUs (AMD EPYC).", "search by a learned potential (OrbMol-v2) plus a model of solvation, 2 runs (12 atoms): 74 to 329 s each on 16 vCPUs (AMD EPYC).", "relaxation of the lowest candidates by B3LYP-D4 in C-PCM water, in PySCF, 5 runs (4 to 12 atoms): 17 to 195 s each on 4 vCPUs (AMD EPYC).", "vibrations by B3LYP-D4 in C-PCM water, in PySCF, 5 runs (4 to 12 atoms): 13 to 177 s each on 4 vCPUs (AMD EPYC).", "search by a learned potential (OrbMol-v2) plus a model of solvation, 3 runs (4 to 10 atoms): 18 to 228 s each on 4 vCPUs (AMD EPYC).", "def2-TZVPD single points in PySCF, in four functionals in SMD water, and in ωB97M-V also in C-PCM and a vacuum, 10 runs (4 to 24 atoms): 22 to 803 s each on 4 vCPUs (AMD EPYC, Intel Xeon)."]}